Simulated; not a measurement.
{"formula": "Al2SiTe", "space_group": "I-42d", "property": "Seebeck coefficient against doping and temperature", "of": {"carriers": "holes"}, "method": {"name": "Boltzmann equation at a constant relaxation time, on HSE06's bands with spin–orbit coupling, as our own script fitted them to its levels and r²SCAN's", "program": "The DFT code and BoltzTraP2 26.3.1", "known_error": "In our only tests with gaps over 1 eV in r²SCAN, on three oxides and TiCoSb, whose gaps reach 2.2 eV, it fell short of all 14 measured coefficients, typically by a third."}, "notes": ["BoltzTraP2 interpolated the bands from 214 k-points that symmetry leaves distinct, and misses further points near the edges by about 1 meV.", "Each mass is that of one parabolic band with as many holes and the same conductivity or Seebeck coefficient.", "The values without an axis are for grains of all orientations side by side.", "While one sign of carrier conducts, the coefficient depends on how the relaxation time changes with energy, and not on its length. The second set of values has scattering in proportion to the density of states, which in doped crystals missed measurements by more, nearly always falling short, and sometimes had the wrong sign.", "Doping only moves the Fermi level in the static crystal's bands, which is crude at 10²¹ per cm³. Phonon drag and polarons are left out, and whether the crystal can be so doped or so heated isn't calculated.", "The remaining notes are on the crystal's structure and ground state.", "The gap in r²SCAN+rVV10 is typically 20 to 30% too narrow, by our tests.", "With spin–orbit coupling a gap in r²SCAN+rVV10 is usually too narrow, so it needn't be nearer the real one than the gap without."], "structure": {"cell": {"a": 5.941, "c": 11.883}, "sites": [["Al", "8d", 0.2047, 0.25, 0.125], ["Si", "4a", 0, 0, 0], ["Te", "4b", 0, 0, 0.5]], "relaxed_in": "r²SCAN+rVV10", "starting_structure": "a calculated one from the Alexandria database"}, "values": {"net_doping_per_cm3": [1e+18, 1e+19, 1e+20, 1e+21], "seebeck_coefficient_microvolt_per_K": {"300 K": [432, 256, 130, 47], "600 K": [590, 395, 220, 90], "900 K": [668, 471, 282, 125]}, "seebeck_coefficient_with_scattering_by_density_of_states_microvolt_per_K": {"300 K": [300, 131, 56, 22], "600 K": [452, 262, 117, 43], "900 K": [543, 348, 175, 63]}, "seebeck_coefficient_by_axis_microvolt_per_K": {"a": {"300 K": [428, 253, 130, 47], "600 K": [588, 394, 219, 88], "900 K": [666, 469, 280, 122]}, "c": {"300 K": [444, 264, 130, 49], "600 K": [594, 398, 221, 94], "900 K": [673, 476, 286, 132]}}, "conductivity_over_relaxation_time_1e18_per_ohm_m_s": {"300 K": [0.058, 0.55, 5.0, 45], "600 K": [0.05, 0.5, 4.8, 44], "900 K": [0.047, 0.47, 4.6, 42]}, "conductivity_over_relaxation_time_by_axis_1e18_per_ohm_m_s": {"a": {"300 K": [0.063, 0.59, 5.4, 48], "600 K": [0.054, 0.54, 5.2, 46], "900 K": [0.05, 0.5, 4.9, 44]}, "c": {"300 K": [0.046, 0.45, 4.3, 39], "600 K": [0.043, 0.43, 4.2, 38], "900 K": [0.041, 0.41, 4.0, 38]}}, "undoped_seebeck_coefficient_microvolt_per_K": {"900 K": -107}, "undoped_seebeck_coefficient_with_scattering_by_density_of_states_microvolt_per_K": {"900 K": -91}, "undoped_seebeck_coefficient_by_axis_microvolt_per_K": {"a": {"900 K": -167}, "c": {"900 K": 83}}, "undoped_conductivity_over_relaxation_time_1e18_per_ohm_m_s": {"900 K": 0.001}, "undoped_conductivity_over_relaxation_time_by_axis_1e18_per_ohm_m_s": {"a": {"900 K": 0.0012}, "c": {"900 K": 0.00075}}, "undoped_carriers_of_each_sign_per_cm3": {"900 K": 9800000000000000.0}, "fermi_level_below_the_valence_band_top_eV": {"300 K": [-0.05, 0.02, 0.11, 0.32], "600 K": [-0.19, -0.06, 0.07, 0.3], "900 K": [-0.35, -0.17, 0.02, 0.28]}, "conductivity_mass_in_electron_masses": {"300 K": [0.49, 0.52, 0.56, 0.63], "600 K": [0.56, 0.56, 0.58, 0.64], "900 K": [0.6, 0.6, 0.61, 0.67]}, "seebeck_mass_in_electron_masses": {"300 K": [0.62, 0.71, 1.1, 1.6], "600 K": [1.1, 1.1, 1.2, 1.6], "900 K": [1.3, 1.3, 1.4, 1.6]}, "highest_power_factor_over_relaxation_time_1e10_W_per_m_K2_s": {"300 K": 10, "600 K": 36, "900 K": 65}, "doping_at_that_power_factor_per_cm3": {"300 K": 6e+20, "600 K": 8e+20, "900 K": 1e+21}, "seebeck_coefficient_at_that_power_factor_microvolt_per_K": {"300 K": 61, "600 K": 99, "900 K": 127}, "with_a_coefficient_of_at_least_100_microvolt_per_K": {"highest_power_factor_over_relaxation_time_1e10_W_per_m_K2_s": {"300 K": 9.5, "600 K": 36}, "doping_at_that_power_factor_per_cm3": {"300 K": 2e+20, "600 K": 8e+20}, "seebeck_coefficient_at_that_power_factor_microvolt_per_K": {"300 K": 100, "600 K": 100}}, "gap_of_these_bands_eV": 1.45}, "ground_state": {"method": "r²SCAN+rVV10", "program": "dft", "energy_above_hull_meV_per_atom": 41, "magnetic_order": "none"}, "notes_on_the_results": {"notes": ["The bands are r²SCAN's, corrected by a fit to HSE06's own levels at 56 k-points. Near the edges the fit misses a point that is left out of it by about 2 meV, on average.", "The bands have a gap of 1.45 eV, against a gap of 1.16 eV in r²SCAN with spin–orbit coupling.", "Within 0.3 eV of their top, the valence bands have maxima at Γ (one valley) and at Γ (one valley, 0.09 eV lower).", "The undoped values hang on the gap, and the coefficient above all on the assumption that electrons and holes have the same relaxation time. At 900 K they hold only for a perfect crystal, since a real one's defects can outnumber so few carriers. At 300 and 600 K the gap is too wide for the sums to give them.", "The highest power factor is sought among the dopings of 10¹⁷ to 10²¹ per cm³ that give the coefficient the carriers' own sign, and leave the Fermi level within 0.5 eV of the gap. At 300 and 600 K its coefficient is under 100 μV/K in size, so the carriers' own conduction of heat would leave a poor thermoelectric."]}, "run_times": {"this_property": ["r²SCAN single point, 2 runs (8 atoms): 4 s (75 k-points) and 9 s (200 k-points) on 4 vCPUs.", "r²SCAN single point with band energies, 3 runs (8 atoms, 75 k-points): from 5 s (bands at 6 k-points) to 8 s (bands at 22 k-points) on 4 vCPUs, summing to 20 s.", "r²SCAN+SOC single point with band energies, 3 runs (8 atoms, 75 k-points): from 7 s (bands at 27 k-points) to 29 s (bands at 100 k-points) on 16 vCPUs (AMD EPYC), summing to 62 s.", "r²SCAN+SOC single point with band energies, 2 runs (8 atoms, 75 k-points): 12 s (bands at 3 k-points) and 18 s (bands at 8 k-points) on 4 vCPUs (AMD EPYC).", "Gaussian-process model of a hybrid's correction to the bands, 3 runs: 1 to 2 s each on 4 vCPUs (AMD EPYC), summing to 5 s.", "HSE06+SOC single point with band energies, 2 runs (8 atoms, 32 k-points, light settings): 2.0 min (bands at 20 k-points) and 2.3 min (bands at 28 k-points) on 16 vCPUs (AMD EPYC).", "BoltzTraP2, band interpolation and Boltzmann transport (8 atoms, 20 bands, 214 irreducible k-points): 13 s on 4 vCPUs (AMD EPYC).", "BoltzTraP2, band interpolation and search for valleys (8 atoms, 20 bands, 214 irreducible k-points): 10 s on 4 vCPUs (AMD EPYC).", "Together these used 92 vCPU-minutes."]}}